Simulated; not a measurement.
{"material": "amorphous Al₅₅Y₂₄Si₂₁ oxynitride with 44% N", "family": "silicate glasses and oxynitrides", "design": {"base": "Al", "second": "Si", "second_percent": 21, "third": "Y", "third_percent": 24, "fourth": null, "fourth_percent": 0, "nitrogen": 44}, "nominal_atomic_percent": {"Al": 23.75, "N": 25.0, "O": 31.82, "Si": 9.07, "Y": 10.36}, "method": "One cell of this glass, which learned potentials quenched from the melt and DFT then relaxed. One cell's values scatter about the glass's. Springs kept the hot anions from pairing. So fast a quench leaves more disorder than a real glass has, and the composition may really crystallise or unmix. VASP then calculated the cells in r²SCAN+rVV10 at one k-point, without spin. A cell counts as relaxed if no force is over 0.15 eV/Å. A learned potential proposes how the ions follow a strain or a field, and directions in which it slides are pinned. That can leave one cell's modulus a fifth too high. The moduli are Voigt's averages, an upper bound. Neighbours are counted within 1.32 times the cation's usual distance to its three nearest anions, and their means are over the cations. The mean bond length averages each kind of bond's median. The formation energy is from the elements' crystals and molecules, whose runs had their own cutoff and k-meshes, with no correction. The electrons' responses are plain r²SCAN's. The spectrum is of independent electrons on a finer mesh, with the empty bands raised by HSE06's shift. Tauc's line is fitted where α is 30,000 to 200,000 per cm, and no gap is given where it ends well below the cells' lowest transitions. The index is at 633 nm, from ε∞ in a finite field, with that spectrum's dispersion.", "check_against_measurements": {"summary": "Against measurements on dense films and bulk glasses of oxides and oxynitrides, this method's mean error, and its root-mean-square error in a change, were: density 1% low and 5% (45 cases); Young's modulus 18% low and 21% (29 cases); index 1% high and 3% (34 cases); dielectric constant κ 3% low and 37% (76 cases); Tauc gap 13% low and 23% (31 cases, and 1 with no value). Over amorphous materials of all sorts, they were 1% high and 2% for 50 bond lengths, and 1% high and 13% for 53 coordination numbers. No formation energy or thermal conductivity was compared.", "properties": {"density": {"bar": "met", "least_change_taken_as_resolved": "12%"}, "Young's modulus": {"bar": "missed, with an error in a change of 21% (23% among films), against a bar of 11% and 64% for predicting no change", "least_change_taken_as_resolved": "26%"}, "refractive index": {"bar": "missed, with an error in a change of 4.1% among films, against a bar of 3.5% and 19% for predicting no change", "least_change_taken_as_resolved": "7%"}, "dielectric constant κ": {"bar": "missed, with an error in a change of 37% (45% among films), against a bar of 15% and 90% for predicting no change", "least_change_taken_as_resolved": "45%"}, "Tauc gap": {"bar": "missed, with an error in a change of 23%, against a bar of 9% and 39% for predicting no change", "least_change_taken_as_resolved": "26%"}, "mean bond length": {"bar": "missed, with an error in a change of 2.7% among films, against a bar of 2% and 22% for predicting no change", "least_change_taken_as_resolved": "4%"}, "mean coordination number": {"bar": "missed, with an error in a change of 13% (15% among films), against a bar of 10% and 69% for predicting no change", "least_change_taken_as_resolved": "17%"}}}, "atoms_in_the_cell": {"Al": 25, "N": 26, "O": 33, "Si": 9, "Y": 11}, "density_g_per_cm3": 3.64, "youngs_modulus_gpa": 150.708, "mean_coordination": 4.578, "mean_bond_length_angstrom": 1.984, "formation_energy_ev_per_atom": -2.431, "static_dielectric_constant": 10.609, "refractive_index": 1.95, "tauc_gap_ev": 3.925, "bulk_modulus_gpa": 104.811, "shear_modulus_gpa": 59.788, "electronic_dielectric_constant": 3.679, "hse06_gap_between_levels_at_gamma_ev": 3.205, "failures": [], "structure_from_the_learned_potential": {"cubic_cell_side_angstrom": 10.874, "positions_angstrom": {"Al": [[6.146, 3.483, 7.41], [0.202, 1.741, 4.071], [2.933, 9.652, 2.887], [2.26, 9.607, 10.536], [4.771, 8.566, 0.659], [9.018, 10.276, 3.26], [10.071, 5.336, 0.872], [6.872, 9.554, 9.468], [4.295, 10.578, 8.456], [6.489, 2.762, 1.903], [1.895, 10.673, 6.086], [2.226, 6.952, 1.218], [3.527, 5.122, 6.187], [7.822, 4.942, 2.532], [7.61, 4.036, 10.171], [2.759, 4.539, 3.485], [1.111, 3.15, 1.442], [8.295, 7.194, 8.253], [3.545, 6.886, 3.583], [8.505, 9.894, 0.745], [10.668, 4.618, 4.048], [9.208, 7.025, 4.142], [1.741, 1.363, 9.097], [10.275, 8.069, 1.584], [0.898, 2.602, 6.476]], "N": [[5.81, 7.082, 1.135], [5.166, 1.428, 1.863], [0.1, 3.926, 0.17], [0.432, 6.812, 0.671], [0.324, 3.597, 8.175], [10.444, 3.156, 5.177], [8.998, 8.575, 7.366], [6.508, 9.292, 5.869], [7.413, 10.555, 2.196], [8.453, 8.072, 1.148], [2.646, 9.599, 4.674], [2.096, 10.369, 1.373], [3.585, 2.925, 3.713], [8.775, 8.857, 4.426], [2.436, 3.693, 6.694], [7.59, 6.295, 3.739], [3.177, 7.976, 10.817], [8.391, 0.146, 6.515], [10.153, 10.004, 1.703], [5.121, 4.147, 6.021], [5.711, 10.015, 10.866], [2.595, 5.904, 4.773], [0.541, 1.666, 2.293], [6.995, 7.616, 9.55], [3.46, 5.722, 2.123], [8.121, 5.406, 0.505]], "O": [[8.459, 10.241, 9.909], [4.994, 7.471, 4.28], [5.893, 4.492, 2.056], [9.672, 0.713, 4.13], [1.146, 4.233, 2.909], [0.173, 1.479, 9.926], [7.699, 3.149, 3.079], [10.254, 5.973, 5.199], [3.568, 0.036, 6.858], [0.788, 9.37, 6.599], [4.541, 5.067, 10.658], [1.554, 1.352, 5.167], [4.728, 9.587, 2.287], [7.694, 6.072, 7.055], [2.594, 2.919, 9.291], [1.085, 1.0, 7.494], [9.652, 4.987, 2.619], [2.421, 7.95, 2.717], [2.983, 0.173, 9.606], [6.065, 1.185, 5.697], [2.87, 2.734, 1.051], [8.926, 3.267, 9.323], [6.12, 10.658, 8.189], [9.724, 6.237, 8.777], [5.027, 2.206, 8.058], [0.775, 9.284, 9.624], [7.759, 3.347, 6.688], [4.367, 6.592, 6.875], [2.338, 5.615, 8.714], [6.33, 4.326, 8.97], [4.263, 8.818, 8.365], [6.8, 2.75, 0.2], [10.646, 7.545, 3.212]], "Si": [[10.494, 3.062, 9.687], [3.756, 2.215, 2.282], [0.614, 0.157, 1.679], [7.414, 7.02, 0.287], [6.689, 10.865, 6.608], [5.837, 10.748, 1.538], [1.964, 4.082, 8.278], [8.295, 9.297, 6.022], [4.932, 5.576, 1.271]], "Y": [[6.271, 5.939, 5.534], [0.706, 7.104, 9.318], [6.73, 8.314, 3.224], [4.747, 2.925, 10.051], [1.047, 7.905, 4.944], [9.416, 4.668, 7.092], [8.149, 2.05, 5.047], [10.123, 10.319, 8.162], [4.574, 6.74, 9.047], [4.355, 8.761, 6.101], [4.033, 2.137, 5.847]]}}, "structure_relaxed_by_dft": {"cubic_cell_side_angstrom": 10.847, "positions_angstrom": {"Al": [[6.083, 3.276, 7.396], [0.218, 1.751, 4.035], [2.936, 9.644, 2.873], [2.353, 9.644, 10.461], [4.793, 8.558, 0.688], [9.047, 10.22, 3.266], [10.032, 5.34, 0.823], [6.852, 9.532, 9.447], [4.404, 10.847, 8.361], [6.422, 2.751, 1.94], [1.878, 10.624, 6.089], [2.227, 6.95, 1.17], [3.468, 5.113, 6.215], [7.783, 4.927, 2.51], [7.541, 3.953, 10.154], [2.741, 4.544, 3.459], [1.116, 3.168, 1.412], [8.276, 7.171, 8.248], [3.527, 6.887, 3.569], [8.482, 9.859, 0.77], [10.631, 4.612, 4.019], [9.198, 6.969, 4.095], [1.74, 1.373, 9.073], [10.284, 8.041, 1.554], [0.846, 2.574, 6.456]], "N": [[5.814, 7.067, 1.169], [5.129, 1.397, 1.914], [0.077, 3.913, 0.157], [0.438, 6.805, 0.597], [0.262, 3.535, 8.142], [10.399, 3.148, 5.139], [8.999, 8.568, 7.403], [6.535, 9.28, 5.809], [7.43, 10.525, 2.246], [8.458, 8.035, 1.149], [2.617, 9.592, 4.651], [2.158, 10.414, 1.353], [3.549, 2.923, 3.679], [8.846, 8.797, 4.442], [2.363, 3.676, 6.655], [7.555, 6.258, 3.754], [3.208, 7.99, 10.774], [8.434, 0.144, 6.446], [10.171, 9.961, 1.697], [5.036, 4.078, 6.108], [5.759, 9.995, 0.038], [2.585, 5.89, 4.763], [0.556, 1.677, 2.256], [6.976, 7.595, 9.543], [3.437, 5.715, 2.104], [8.071, 5.366, 0.487]], "O": [[8.46, 10.198, 9.908], [4.974, 7.441, 4.299], [5.859, 4.481, 2.052], [9.69, 0.703, 4.096], [1.13, 4.232, 2.884], [0.17, 1.451, 9.916], [7.672, 3.145, 3.073], [10.229, 5.951, 5.191], [3.552, 0.061, 6.788], [0.865, 9.255, 6.658], [4.54, 5.102, 10.6], [1.532, 1.336, 5.159], [4.739, 9.559, 2.317], [7.643, 6.073, 7.053], [2.541, 2.966, 9.262], [1.069, 0.973, 7.477], [9.612, 5.004, 2.592], [2.424, 7.952, 2.67], [3.044, 0.26, 9.569], [6.058, 1.233, 5.749], [2.878, 2.745, 1.021], [8.864, 3.192, 9.32], [6.245, 10.658, 8.15], [9.693, 6.194, 8.767], [4.919, 1.958, 8.146], [0.82, 9.357, 9.62], [7.703, 3.318, 6.651], [4.321, 6.601, 6.88], [2.237, 5.643, 8.609], [6.262, 4.137, 8.935], [4.383, 8.968, 8.365], [6.729, 2.7, 0.241], [10.644, 7.477, 3.168]], "Si": [[10.436, 3.029, 9.671], [3.666, 2.115, 2.286], [0.633, 0.176, 1.621], [7.396, 6.996, 0.302], [6.74, 10.84, 6.564], [5.857, 10.721, 1.576], [1.88, 4.085, 8.232], [8.338, 9.258, 6.019], [4.912, 5.58, 1.262]], "Y": [[6.219, 5.85, 5.549], [0.677, 7.186, 9.192], [6.711, 8.302, 3.297], [4.651, 2.916, 10.091], [1.029, 7.869, 4.932], [9.351, 4.644, 7.069], [8.157, 2.035, 4.999], [10.093, 10.343, 8.202], [4.584, 6.841, 9.024], [4.342, 8.771, 6.118], [3.939, 2.119, 5.761]]}}, "run_times": ["melt and quench on the learned potential PET-MAD-S 1.6 (with VASP's single points, to correct its pressure), 6 runs (100 to 104 atoms): 9,518 to 10,753 s each on 4 vCPUs (AMD EPYC).", "r²SCAN+rVV10 relaxation in VASP, 6 runs (100 to 104 atoms): 217 to 925 s each on 16 vCPUs (AMD EPYC, Intel Xeon).", "r²SCAN response to a field in VASP, 4 runs (100 to 104 atoms): 934 to 1,849 s each on 16 vCPUs (AMD EPYC, Intel Xeon).", "r²SCAN+rVV10 force constants in VASP, 4 runs (100 to 104 atoms): 620 to 818 s each on 16 vCPUs (AMD EPYC, Intel Xeon).", "r²SCAN+rVV10 elastic constants in VASP, 6 runs (100 to 104 atoms): 624 to 1,445 s each on 16 vCPUs (AMD EPYC, Intel Xeon).", "HSE06 levels in VASP, 4 runs (100 to 104 atoms): 115 to 304 s each on 16 vCPUs (AMD EPYC, Intel Xeon).", "r²SCAN optical spectrum in VASP, 4 runs (100 to 104 atoms): 504 to 794 s each on 16 vCPUs (AMD EPYC, Intel Xeon)."]}